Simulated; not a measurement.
{"formula": "Ac2PaN4", "space_group": "Pbam", "property": "relaxed structure and formation energy", "method": {"name": "r²SCAN", "program": "dft", "known_error": "On compounds of Pa to Cm in our tests, with or without rVV10, it missed over 50 measured formation enthalpies by 0.07 to 0.08 eV per atom and 147 volumes by 2.2% on average."}, "notes": ["A learned potential took the relaxation's first steps, and DFT finished it. No distortion of lower symmetry was looked for, except any that an order of spins or orbitals brings, so the crystal may be unstable against one.", "The values with spin–orbit coupling rest on a further run, with no atom moved and the spins started along c. All the others leave it out. With Pa to Cm we haven't tested the coupling's effect on the formation energy against measurement, and it can differ much between functionals and between programs.", "The hull is built from a list of measured and predicted phases of these elements, in the same method. Most of those were relaxed by a learned potential and then loosely by DFT, which in a few left the potential's cell as it was.", "In our tests the cohesive energies of Th to Cm missed by up to 1 eV per atom.", "The states at the Fermi level are averaged over about 0.1 eV.", "A label such as N1 counts that element's sites, in the structure's order.", "The formation energy is relative to fcc Ac, tetragonal Pa and N₂ molecules.", "Our list of phases has no other structure of this formula, so none was compared.", "Few compounds of Pa have been made, so a missing competing phase is likelier than usual.", "Actinium and protactinium have no stable isotopes, so this crystal is radioactive.", "DFT can miss strong correlation in the 5f bands of protactinium, so the real states at the Fermi level may be quite different."], "caution": "Some of these results are doubtful; see the notes after them.", "structure": {"cell": {"a": 6.321, "b": 10.703, "c": 3.715}, "sites": [["Ac", "4g", 0.0578, 0.3244, 0], ["Pa", "2b", 0, 0, 0.5], ["N", "4g", 0.2212, 0.0423, 0], ["N", "4h", 0.1396, 0.8142, 0.5]], "relaxed_in": "r²SCAN", "before_relaxation": {"source": "a calculated one from the Alexandria database", "space_group": "Pbam", "cell": {"a": 6.304, "b": 10.79, "c": 3.708}, "sites": [["Ac", "4g", 0.055, 0.3242, 0], ["Pa", "2b", 0, 0, 0.5], ["N", "4g", 0.2223, 0.0404, 0], ["N", "4h", 0.1431, 0.8137, 0.5]]}}, "values": {"formation_energy_eV_per_atom": -1.456, "energy_above_hull_meV_per_atom": 54, "cohesive_energy_eV_per_atom": 6.11, "band_gap_eV": 0.0, "states_at_fermi_level_per_eV_per_atom": 0.55, "unenhanced_sommerfeld_coefficient_mJ_per_K2_per_mol_of_atoms": 1.3, "density_g_per_cm3": 9.79, "volume_Å3_per_atom": 17.95, "magnetic_order": "ferromagnetic", "kind_of_order_is_decided_in_this_method": false, "net_moment_μB_per_formula_unit": 0.79, "formation_energy_with_spin_orbit_eV_per_atom": -1.487, "band_gap_with_spin_orbit_eV": 0.0, "states_at_fermi_level_with_spin_orbit_per_eV_per_atom": 0.69, "dimensions_of_bonding": 3, "is_polar": false, "nearest_neighbours_Å": {"Pa–N": 2.18, "Ac–N": 2.56}, "neighbours": {"Ac": "7 N (6 at 2.56 to 2.72 and 1 at 3.19 Å), 5 Ac (2 at 3.54, 2 at 3.71 and 1 at 3.83 Å) and 4 Pa (2 at 3.85 and 2 at 3.95 Å)", "Pa": "6 N (2 at 2.18 and 4 at 2.37 Å), 2 Pa at 3.71 Å and 8 Ac (4 at 3.85 and 4 at 3.95 Å) [PaN₆ octahedron, angles 77 to 103°]", "N1": "2 Pa at 2.37 Å and 3 Ac (1 at 2.56, 1 at 2.72 and 1 at 3.19 Å)", "N2": "1 Pa at 2.18 Å and 4 Ac (2 at 2.67 and 2 at 2.68 Å)"}, "lowest_mixture_of_other_formulas": [{"formula": "AcPa3N6", "space_group": "P2_1/m", "share_of_atoms": 0.476, "formation_energy_eV_per_atom": -1.858, "structure_is_from": "Alexandria"}, {"formula": "AcN", "space_group": "P6_3mc", "share_of_atoms": 0.381, "formation_energy_eV_per_atom": -1.291, "structure_is_from": "the Materials Project"}, {"formula": "AcN2", "space_group": "C2/c", "share_of_atoms": 0.143, "formation_energy_eV_per_atom": -0.937, "structure_is_from": "Alexandria"}], "energy_above_that_mixture_meV_per_atom": 54}, "notes_on_the_results": {"notes": ["Through its 7 N, Ac shares faces with 2 Ac, edges with 3 Ac and 4 Pa, and corners with 6 Ac and 2 Pa. Through its 6 N, Pa shares edges with 8 Ac and 2 Pa, and corners with 4 Ac.", "The magnetic order is undecided, since the lowest states are too close to rank with confidence. DFT often gives a metal weak moments that the real one lacks, so this one's may not be real.", "Spin–orbit coupling takes its largest spin moment from 0.22 to 0.10 μB."]}, "run_times": {"relaxation_and_ground_state": ["The learned potential PET-MAD, first guess at the structure, which DFT may not use (14 atoms): 12 s on 4 vCPUs (Intel Xeon).", "r²SCAN single point, 6 runs (14 atoms): from 60 s (120 k-points, light settings) to 10 min (120 k-points, spin-polarised, light settings) on 4 vCPUs (Intel Xeon), summing to 29 min.", "r²SCAN single point, 15 runs (spin-polarised): from 12 s (14 atoms, 150 k-points, light settings) to 4.1 min (28 atoms, 180 k-points) on 16 vCPUs, summing to 16 min.", "r²SCAN relaxation (14 atoms, 150 k-points, spin-polarised, 11 steps): 4.3 min on 16 vCPUs (Intel Xeon).", "r²SCAN single point with band energies, 2 runs (14 atoms, 360 k-points, spin-polarised): 88 s (bands at 15 k-points) and 1.8 min (bands at 179 k-points) on 16 vCPUs (Intel Xeon).", "r²SCAN single point with density of states (14 atoms, 72 k-points, 576-point k-mesh for the density of states, spin-polarised): 29 s on 16 vCPUs (AMD EPYC).", "r²SCAN+SOC single point with density of states (14 atoms, 72 k-points, 576-point k-mesh for the density of states): 7.9 min on 16 vCPUs (Intel Xeon).", "Together these used 10 vCPU-hours."]}}